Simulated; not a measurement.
{"formula": "Hf5Sn3", "space_group": "P6_3/mcm", "property": "relaxed structure and ground state", "method": {"name": "PBEsol", "program": "VASP 6.6.1", "in_general": "The crystal is relaxed with density functional theory in VASP, a plane-wave PAW code, using PBEsol, a GGA functional, with spin. DFT starts from a learned potential's guess (PET-MAD or PET-OMat) where that lies near the starting structure, and from the starting structure too where the guess goes far. A few collinear magnetic orders are tried wherever a moment survives, and the relaxation keeps the starting symmetry unless such an order lowers it. All this is at 0 K, for perfectly ordered crystals, without zero-point energy, spin–orbit coupling, a Hubbard U or long-range dispersion forces. VASP gives the energies, forces and stresses, and our own optimiser moves the atoms and the cell, with the stress corrected for the finite cutoff."}, "structure": {"cell": {"a": 8.344, "c": 5.652}, "sites": [["Hf", "4d", "1/3", "2/3", 0], ["Hf", "6g", 0.2445, 0, 0.25], ["Sn", "6g", 0.6069, 0, 0.25]], "relaxed_in": "PBEsol", "starting_structure": "a measured one from the Crystallography Open Database", "before_relaxation": {"space_group": "P6_3/mcm", "cell": {"a": 8.376, "c": 5.737}, "sites": [["Hf", "4d", "1/3", "2/3", 0], ["Hf", "6g", 0.24, 0, 0.25], ["Sn", "6g", 0.615, 0, 0.25]]}}, "values": {"volume_Å3_per_atom": 21.3, "density_g_per_cm3": 12.17, "formation_energy_eV_per_atom": -0.446, "band_gap_eV": 0.0, "magnetic_order": "none"}, "measured": ["Measured at an unlisted temperature: a = 8.376 Å and c = 5.737 Å (Monatshefte für Chemie 91, 1174, 1960; COD 1523285). The relaxed volume is 2.2% smaller. In the measured cell, the relaxed fractional coordinates put every atom within 0.07 Å of its measured place."], "notes_on_the_results": {"notes": ["Relaxed Hf₅Sn₃: space group P6_3/mcm, 16 atoms in the primitive cell, 21.30 Å³ per atom, 12.17 g/cm³", "Neighbours: Hf1 has 8 Hf (2 at 2.83 and 6 at 3.51 Å) and 6 Sn at 2.93 Å. Hf2 has 5 Sn (2 at 2.87, 1 at 3.02 and 2 at 3.09 Å) and 10 Hf (4 at 3.49, 4 at 3.51 and 2 at 3.53 Å). Sn has 9 Hf at 2.87 to 3.09 Å and 2 Sn at 3.34 Å.", "Formation energy: −0.446 eV per atom, from hcp Hf (space group P6_3/mmc) and white Sn (space group I4_1/amd; PBEsol puts this form 30 meV per atom lower than grey Sn).", "Magnetism: no moments. No lower state came from starting with parallel spins.", "Band gap (PBEsol): none, so it is a metal. The density of states at the Fermi level, averaged over about 0.1 eV, is 0.48 per eV per atom."]}, "run_times": {"this_calculation": ["VASP, PBEsol single point, 4 runs (16 atoms): from 66 s (96 k-points, light settings) to 6.6 min (96 k-points, spin-polarised, light settings) on 32 vCPUs, summing to 13 min.", "The learned potential PET-OMat, finite-difference Hessian to precondition DFT's relaxation, 2 runs (16 atoms): 8 s each on 4 vCPUs.", "VASP, PBEsol relaxation, 2 runs (16 atoms): 3.3 min (96 k-points, 4 steps) and 6.9 min (175 k-points, 3 steps) on 32 vCPUs (Intel Xeon).", "VASP, PBEsol single point with band energies (16 atoms, 175 k-points, bands at 68 k-points): 7.0 min on 32 vCPUs (Intel Xeon).", "Together these used 16 vCPU-hours."]}}